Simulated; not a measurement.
{"formula": "V4Mn5Zn", "space_group": "P4/mmm", "property": "relaxed structure and formation energy", "method": {"name": "r²SCAN", "program": "dft", "known_error": "On magnetic metals in our tests, it missed measured formation enthalpies by 0.08 eV per atom and volumes by 2% on average. Its competing phases and elements may have used any of our builds. Put on one zero, their energies agreed within 0.13 meV per atom in nine of ten, but about one magnetic run in fifty ended in another state."}, "notes": ["A learned potential took the relaxation's first steps, and DFT finished it. No distortion of lower symmetry was looked for, except any that an order of spins or orbitals brings, so the crystal may be unstable against one.", "The hull is built from a list of measured and predicted phases of these elements, in the same method. Most of those were relaxed by a learned potential and then loosely by DFT, which in a few left the potential's cell as it was.", "In our tests the cohesive energies of 22 transition metals missed by 0.4 eV per atom on average, and a compound carries its elements' errors in proportion.", "The states at the Fermi level are averaged over about 0.1 eV.", "A label such as V1 counts that element's sites, in the structure's order.", "The formation energy is relative to bcc V, antiferromagnetic δ-Mn (lower in r²SCAN than its usual form) and hcp Zn.", "Our list of phases has no other structure of this formula, so none was compared.", "r²SCAN can give a metal moments that are too large, or that the real one lacks, and can choose the wrong order.", "r²SCAN's large moments on V or Mn made several metals' volumes over 5% too large in our tests."], "structure": {"cell": {"a": 3.053, "c": 14.643}, "sites": [["V", "2g", 0, 0, 0.1014], ["V", "2g", 0, 0, 0.3056], ["Mn", "1c", 0.5, 0.5, 0], ["Mn", "2h", 0.5, 0.5, 0.2008], ["Mn", "2h", 0.5, 0.5, 0.3977], ["Zn", "1b", 0, 0, 0.5]], "relaxed_in": "r²SCAN", "before_relaxation": {"source": "a calculated one from the Alexandria database", "space_group": "P4/mmm", "cell": {"a": 2.903, "c": 14.423}, "sites": [["V", "2g", 0, 0, 0.0995], ["V", "2g", 0, 0, 0.2997], ["Mn", "1c", 0.5, 0.5, 0], ["Mn", "2h", 0.5, 0.5, 0.1981], ["Mn", "2h", 0.5, 0.5, 0.3929], ["Zn", "1b", 0, 0, 0.5]]}}, "values": {"formation_energy_eV_per_atom": -0.226, "energy_above_hull_meV_per_atom": 10, "cohesive_energy_eV_per_atom": 3.86, "band_gap_eV": 0.0, "states_at_fermi_level_per_eV_per_atom": 0.42, "unenhanced_sommerfeld_coefficient_mJ_per_K2_per_mol_of_atoms": 0.99, "density_g_per_cm3": 6.62, "volume_Å3_per_atom": 13.65, "magnetic_order": "antiferromagnetic", "kind_of_order_is_decided_in_this_method": true, "net_moment_μB_per_formula_unit": 0.0, "dimensions_of_bonding": 3, "is_polar": false, "nearest_neighbours_Å": {"V–Mn": 2.55, "Mn–Zn": 2.63}, "neighbours": {"V1": "8 Mn (4 at 2.60 and 4 at 2.62 Å) and 6 V (1 at 2.97, 1 at 2.99 and 4 at 3.05 Å)", "V2": "8 Mn (4 at 2.55 and 4 at 2.65 Å), 1 Zn at 2.85 Å and 5 V (1 at 2.99 and 4 at 3.05 Å)", "Mn1": "8 V at 2.62 Å and 6 Mn (2 at 2.94 and 4 at 3.05 Å)", "Mn2": "8 V (4 at 2.60 and 4 at 2.65 Å) and 6 Mn (1 at 2.88, 1 at 2.94 and 4 at 3.05 Å)", "Mn3": "4 V at 2.55 Å, 4 Zn at 2.63 Å and 6 Mn (1 at 2.88, 1 at 3.00 and 4 at 3.05 Å)", "Zn": "8 Mn at 2.63 Å, 2 V at 2.85 Å and 4 Zn at 3.05 Å"}, "lowest_mixture_of_other_formulas": [{"formula": "VMn", "space_group": "Pm-3m", "share_of_atoms": 0.6, "formation_energy_eV_per_atom": -0.224, "structure_is_from": "the Materials Project"}, {"formula": "VMn2Zn", "space_group": "P4/mmm", "share_of_atoms": 0.4, "formation_energy_eV_per_atom": -0.254, "structure_is_from": "our own calculations"}], "energy_above_that_mixture_meV_per_atom": 10}, "run_times": {"relaxation_and_ground_state": ["The learned potential PET-OMat, first guess at the structure, which DFT may not use (10 atoms): 12 s on 4 vCPUs (AMD EPYC).", "r²SCAN single point (10 atoms, 72 k-points, spin-polarised): 36 s on 4 vCPUs (Intel Xeon).", "r²SCAN relaxation, 4 runs (spin-polarised): from 11 s (10 atoms, 676 k-points, 4 steps) to 47 s (10 atoms, 288 k-points, 8 steps) on 16 vCPUs, summing to 1.9 min.", "r²SCAN single point, 63 runs (10 atoms, spin-polarised, light settings): from 18 s to 3.1 min (both of those: 324 k-points) on 4 vCPUs (Intel Xeon), summing to 61 min.", "r²SCAN single point, 12 runs (spin-polarised): from 7 s to 19 s (both of those: 20 atoms, 162 k-points, light settings) on 16 vCPUs, summing to 2.7 min.", "r²SCAN single point with band energies (20 atoms, 338 k-points, bands at 120 k-points, spin-polarised): 32 s on 16 vCPUs (AMD EPYC).", "Together these used 5.5 vCPU-hours."]}}